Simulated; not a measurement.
{"formula": "EuS", "space_group": "Fm-3m", "property": "the elastic constants, and the bulk, shear and Young's moduli", "method": {"name": "small strains, starting from the crystal as relaxed in vdW-DF2", "program": "VASP 6.6.1", "run_in": "vdW-DF2", "as_run": ["VASP strained the relaxed crystal, in vdW-DF2."], "in_general": "The cell is strained slightly along each independent direction, its atoms are relaxed, and the elastic constants are read from the stresses, in the ground state's own method and magnetic order. The moduli are Hill's means for a dense polycrystal at 0 K. They say how a perfect crystal gives at first, and nothing of when it yields or breaks. Our DFT code, VASP or ABINIT gives the forces and stresses, and our own scripts fit the constants to them. Outside our DFT code they also relax the atoms, and they correct VASP's stress for its cutoff.", "caveats": ["The ground state's runs didn't search the filling of the open d or f shell, so a state of lower energy, perhaps with a gap, may have been missed."]}, "notes": ["VASP strained the relaxed crystal, in vdW-DF2."], "structure": {"cell": {"a": 6.018}, "sites": [["Eu", "4a", 0, 0, 0], ["S", "4b", 0.5, 0.5, 0.5]], "relaxed_in": "vdW-DF2", "starting_structure": "a measured one from the Crystallography Open Database"}, "values": {"bulk_modulus_in_GPa": 48, "shear_modulus_in_GPa": 35, "Young's_modulus_in_GPa": 85}, "notes_on_the_results": {"notes": ["Elastic constants in GPa (atoms relaxed under strains of about 2%): C₁₁ = 118, C₁₂ = 13.4, C₄₄ = 27.0.", "A polycrystal, by Hill's mean: bulk modulus 48.4 GPa, shear modulus 35.3 GPa, Young's modulus 85.3 GPa, Poisson's ratio 0.21."]}, "run_times": {"this_calculation": ["The learned potential PET-OMat, finite-difference Hessian to precondition DFT's relaxation, 3 runs (2 atoms): 1 s each on 4 vCPUs (AMD EPYC), summing to 3 s.", "VASP, vdW-DF2 relaxation in a fixed cell for the elastic constants, 3 runs (2 atoms, 19×19×19 k-mesh, spin-polarised, 1 step): 2.2 to 6.7 min each on 16 vCPUs (AMD EPYC), summing to 15 min.", "Together these used 4.1 vCPU-hours."]}}